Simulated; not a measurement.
{"formula": "Ca3EuMn2O8", "space_group": "P4mm", "property": "band gap", "method": {"name": "HSE06, without phonons or spin–orbit coupling", "program": "dft", "known_error": "In our tests HSE06 left no gap in two magnets that are measured to have one of about 1 eV or more."}, "notes": ["The calculation keeps the crystal's symmetry, so it could miss a gap that needs orbitals or charges to order, or atoms to pair.", "The remaining notes are on the crystal's structure and ground state.", "r²SCAN puts Eu's filled 4f levels too high, which narrows the gap of a compound of divalent Eu or closes it, and its volume can be 5% too small. It also binds trivalent Eu too weakly, by about 0.6 eV for each Eu atom beyond its usual error, in our test against measurement.", "r²SCAN+U can choose the wrong magnetic order, or give one to a crystal that really has none."], "caution": "The crystal's structure or ground state is in some doubt; see the notes after the results.", "values": {"band_gap_eV": 0.0, "sizes_of_the_largest_moments_within_atomic_spheres_μB": {"Eu": 6.12, "Mn": 2.95}}, "structure": {"cell": {"a": 3.764, "c": 11.802}, "sites": [["Ca", "1a", 0, 0, 0], ["Ca", "1a", 0, 0, 0.2801], ["Ca", "1b", 0.5, 0.5, 0.49], ["Eu", "1b", 0.5, 0.5, 0.7822], ["Mn", "1a", 0, 0, 0.6322], ["Mn", "1b", 0.5, 0.5, 0.14], ["O", "1a", 0, 0, 0.4723], ["O", "1a", 0, 0, 0.803], ["O", "1b", 0.5, 0.5, 0.301], ["O", "1b", 0.5, 0.5, 0.9739], ["O", "2c", 0.5, 0, 0.1376], ["O", "2c", 0.5, 0, 0.638]], "relaxed_in": "r²SCAN+U (U = 1.7 eV on Mn)", "starting_structure": "a calculated one, made by putting other elements into a structure from the Materials Project or the Crystallography Open Database and relaxing it with the learned potential PET-OMat"}, "ground_state": {"method": "r²SCAN+U", "program": "dft", "energy_above_hull_meV_per_atom": 15, "band_gap_eV": 0.0, "magnetic_order": "ferrimagnetic", "kind_of_order_is_decided_in_this_method": false}, "notes_on_the_results": {"notes": ["It isn't counted as a half-metal in HSE06: the minority spin has a gap of 1.16 eV, but the Fermi level lies at or beyond its lower edge.", "The remaining notes are on the crystal's structure and ground state.", "Its Eu has a moment of about 6 μB, which marks it as trivalent, or nearly so. The real trivalent ion has no moment in its ground state, since its orbital moment, which is left out here, cancels its spin. r²SCAN+U also puts its one empty majority-spin 4f level at or just above the Fermi level, which closes any real gap or makes it far too narrow.", "The magnetic order is undecided, since the lowest states are too close to rank with confidence.", "The crystal comes out as a metal with its U, which suits insulators: a U favours moments, and an order of charges or orbitals that would open a gap can be missed."]}, "run_times": {"this_property": ["HSE06 single point, 2 runs (14 atoms, 96 k-points, spin-polarised): 62 to 78 s each on 16 vCPUs.", "PBEsol+U single point, 6 runs (14 atoms, 18 k-points, spin-polarised): 7 to 9 s each on 4 vCPUs (AMD EPYC), summing to 49 s.", "PBEsol+U search for the lowest filling of the orbitals (14 atoms, 18 k-points, spin-polarised, light settings): 52 s on 4 vCPUs (AMD EPYC).", "Together these used 44 vCPU-minutes."]}}